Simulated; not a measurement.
{"material": "amorphous SiO₂/largely crystalline HfO₂ with an oxide layer of 75% Th and 25% Ba", "family": "dipole layers between amorphous silica and largely crystalline hafnia", "design": {"dopant": "Th", "codopant": "Ba", "share": 25}, "added_cations_1e14_per_cm2": {"Ba": 1.81, "Th": 5.44}, "method": "Learned potentials made this structure. NEP89 quenched the two films, and PET-MAD relaxed them, and then, with every mass set to 25 u, melted the middle of the stack at 5000 K, held it at 3200 K for 4.5 ps, cooled it to 1400 K in 9 ps and then to 100 K, and relaxed it. r²SCAN at 500 eV (PAW, Γ point, dipole correction) then relaxed it for up to 12 steps, towards 0.12 eV/Å. Atoms tagged 0 stayed where the potentials put them, and those tagged 2 moved as one body. The undoped stacks' and crystalline oxides' values were calculated beforehand in the DFT code, with the same PAW files. A threshold shift is the vacuum step of a blank, which is the same stack with a layer of HfO₂, less this stack's.", "check_against_measurements": "This method missed its check: for six elements, differences between mean shifts were 0.32 V off, where 0.25 was allowed and predicting no change gives 0.44. That supports a large change's direction, and not its size. The other quantities are unchecked. No measured shift was compared for Ba. No measured shift was compared for Th.", "limits": "There is no silicon channel, gate metal or fixed charge, and the layer was put at the interface by hand. The potentials have no explicit long-range electrostatics. PET-MAD's energies favour large dipoles more than r²SCAN's do, so it probably exaggerates differences between layers. The slab's free faces can set its gap. The melt's height is fixed by an assumed volume for each oxide, which the added thickness mostly repeats.", "note": "This is one small glass. Its step scatters from glass to glass by 0.6 to 1.2 V, depending on the layer, so only the mean of many is a prediction. A state's shares are as the DFT code divides it among the atoms, and another division would give other shares.", "zero_of_the_shifts": "The blank only adds HfO₂ to HfO₂, which should shift nothing, yet its vacuum step lies 0.26 ± 0.05 V from that of the stack with no layer, for an unknown cause. So the zero of these shifts is unsure by about that much, and those from the blank were mostly more negative than the measured ones.", "threshold_shift_of_all_cells_V": {"mean": -0.793, "standard_error": 0.072, "cells": 128, "mean_from_the_stack_with_no_layer": -0.529}, "r2SCAN": {"vacuum_step_hafnia_less_silica_eV": -0.05, "slab_gap_eV": 4.106, "highest_filled_state_shares": {"O": 0.95, "Si": 0.0, "Hf": 0.05, "Th": 0.0, "Ba": 0.0}, "lowest_empty_state_shares": {"O": 0.46, "Si": 0.04, "Hf": 0.02, "Th": 0.46, "Ba": 0.02}, "threshold_shift_V": -1.61, "largest_force_left_eV_per_angstrom": 0.328, "dopants": {"Ba": {"effective_coordination_number": 5.22, "oxygen_bond_angstrom": 2.668, "share_of_its_oxygens_on_Si": 0.69, "share_of_its_oxygens_on_Hf": 0.23}, "Th": {"effective_coordination_number": 5.71, "oxygen_bond_angstrom": 2.348, "share_of_its_oxygens_on_Si": 0.32, "share_of_its_oxygens_on_Hf": 0.64}}, "Si_O_Si_bridges": 41, "oxygens_on_one_Si": 14, "O_O_bonds": 0}, "structure_from_the_learned_potentials": {"cell_angstrom": [10.5, 10.5, 30.0], "elements": "O O O O O O Si O O O O Si O Si O O O O O O Si Si O O O Si O O Si Si O O Si O O O Si Si O O O Si O Si O Si O O O O O Si Si Si O O Si Si O Si O Si O Si O O O Si O O O Si O Hf Hf O O Hf O Hf Hf O O Hf O O Hf O O O O O Hf Hf Hf O O O O O O Hf O Hf O O O Hf O Hf O Hf Hf Hf O O Hf O O O O O O Hf O O O O O O O O Hf O O O Hf Hf O O Hf Hf O O Th O O O O O Th Th O Th O O O O Ba O O Ba O Th Th O", "tags": "0111001010010010101010111001010000101100101101000110011100100100110111011222112211222222211111112221222212221112211111212111122211211221212221111111111111111111111111", "positions_angstrom": [[5.513, 0.102, 5.715], [9.393, 0.857, 9.978], [10.251, 8.162, 12.764], [4.241, 8.226, 10.541], [1.048, 9.253, 6.478], [4.401, 6.578, 8.603], [4.339, 3.301, 9.882], [0.268, 1.223, 5.673], [1.806, 7.707, 11.253], [9.171, 1.807, 7.66], [7.974, 6.078, 5.545], [10.055, 3.345, 14.898], [6.774, 4.021, 6.524], [9.333, 6.546, 8.287], [7.478, 2.023, 11.6], [2.059, 8.61, 8.792], [8.61, 10.294, 12.192], [5.366, 3.629, 8.605], [9.121, 6.664, 9.905], [2.837, 3.448, 9.165], [5.293, 7.567, 9.502], [8.251, 4.642, 6.324], [4.842, 4.143, 11.143], [6.536, 6.741, 10.104], [9.614, 3.114, 17.744], [6.03, 10.327, 8.729], [4.247, 4.987, 6.561], [6.766, 0.023, 10.171], [10.263, 1.562, 8.812], [2.674, 8.643, 10.291], [8.074, 7.434, 7.732], [4.642, 2.486, 6.306], [9.298, 1.867, 6.04], [9.106, 3.44, 5.602], [10.23, 4.737, 15.793], [2.879, 0.58, 6.214], [8.081, 0.702, 10.969], [1.298, 7.676, 12.795], [4.71, 0.629, 8.188], [7.489, 8.835, 5.618], [8.068, 5.594, 12.035], [4.408, 0.924, 6.598], [0.225, 0.032, 13.712], [3.059, 1.063, 11.271], [7.22, 0.104, 7.675], [10.489, 4.471, 17.386], [5.75, 8.758, 8.492], [9.016, 5.047, 7.713], [2.831, 7.26, 6.658], [4.299, 1.755, 10.465], [2.562, 10.189, 10.638], [1.318, 0.357, 6.594], [1.547, 7.996, 7.384], [1.541, 3.342, 10.18], [0.65, 2.269, 15.469], [1.196, 4.587, 11.144], [7.268, 7.373, 6.299], [4.265, 6.544, 6.981], [7.55, 8.028, 12.123], [5.257, 3.793, 6.993], [1.049, 0.831, 8.131], [7.881, 6.877, 11.075], [5.643, 7.14, 6.339], [7.098, 10.354, 6.063], [5.745, 7.92, 14.389], [2.604, 3.841, 13.261], [0.276, 7.023, 7.667], [1.261, 4.576, 12.792], [2.267, 8.51, 13.791], [0.196, 3.047, 9.318], [8.124, 0.929, 5.401], [9.53, 9.537, 13.314], [9.801, 0.588, 18.874], [0.464, 1.998, 24.168], [0.465, 7.253, 24.166], [5.717, 3.151, 24.59], [9.234, 4.948, 20.94], [3.999, 5.984, 20.405], [9.218, 8.402, 24.591], [9.215, 9.838, 23.062], [0.503, 0.04, 20.402], [9.12, 9.976, 21.007], [2.209, 8.4, 24.592], [7.464, 7.254, 24.171], [7.464, 0.749, 22.582], [3.964, 0.748, 22.579], [2.214, 4.587, 23.069], [5.715, 8.402, 24.599], [9.215, 5.96, 24.54], [5.766, 4.693, 20.943], [4.529, 2.397, 20.026], [8.582, 9.049, 14.529], [7.481, 0.246, 20.114], [0.767, 1.615, 17.63], [5.884, 3.564, 19.166], [1.275, 10.18, 17.022], [7.468, 3.475, 22.775], [3.964, 6.0, 22.584], [0.468, 5.991, 22.587], [8.682, 7.364, 19.688], [0.466, 3.466, 22.777], [3.964, 7.251, 24.171], [5.712, 0.711, 24.536], [2.213, 9.836, 23.061], [2.102, 7.598, 16.728], [0.464, 8.715, 22.768], [2.217, 5.958, 24.541], [5.716, 4.591, 23.065], [3.879, 9.872, 15.638], [3.424, 3.833, 17.13], [4.763, 7.779, 17.374], [5.714, 9.839, 23.067], [9.218, 4.589, 23.068], [6.518, 7.535, 18.199], [5.766, 7.186, 20.089], [7.37, 9.438, 18.605], [7.558, 5.98, 20.494], [1.724, 1.356, 19.45], [2.212, 3.148, 24.597], [4.179, 4.836, 18.72], [3.965, 3.474, 22.78], [6.153, 5.189, 14.25], [0.66, 8.788, 19.204], [3.868, 0.642, 20.365], [2.228, 5.073, 20.924], [9.213, 0.708, 24.535], [3.965, 8.722, 22.782], [0.464, 0.741, 22.583], [5.687, 10.268, 20.847], [6.979, 5.294, 18.65], [7.463, 6.001, 22.587], [7.905, 7.483, 16.716], [8.043, 1.894, 16.848], [9.215, 3.15, 24.594], [5.713, 5.96, 24.539], [5.284, 2.885, 17.33], [7.465, 2.005, 24.164], [2.578, 8.768, 18.176], [7.464, 8.722, 22.78], [2.213, 0.706, 24.533], [3.963, 2.001, 24.165], [4.703, 0.877, 16.741], [2.339, 9.876, 20.986], [2.776, 7.346, 19.615], [3.796, 7.358, 15.323], [1.466, 3.815, 17.704], [7.259, 1.954, 19.008], [1.772, 2.052, 11.13], [8.51, 2.871, 15.145], [3.696, 4.949, 15.567], [2.12, 0.482, 14.652], [4.782, 3.691, 13.576], [10.441, 3.811, 13.381], [9.472, 9.044, 17.459], [10.376, 5.808, 18.224], [3.468, 0.829, 12.796], [6.616, 0.637, 16.284], [1.307, 6.124, 13.287], [6.158, 10.322, 13.624], [4.01, 10.316, 18.482], [4.612, 1.93, 14.882], [7.772, 3.929, 10.166], [9.362, 0.563, 16.509], [7.632, 6.824, 14.184], [0.455, 6.46, 20.241], [2.833, 1.844, 16.835]]}, "structure_after_r2SCAN": {"cell_angstrom": [10.5, 10.5, 30.0], "elements": "O O O O O O Si O O O O Si O Si O O O O O O Si Si O O O Si O O Si Si O O Si O O O Si Si O O O Si O Si O Si O O O O O Si Si Si O O Si Si O Si O Si O Si O O O Si O O O Si O Hf Hf O O Hf O Hf Hf O O Hf O O Hf O O O O O Hf Hf Hf O O O O O O Hf O Hf O O O Hf O Hf O Hf Hf Hf O O Hf O O O O O O Hf O O O O O O O O Hf O O O Hf Hf O O Hf Hf O O Th O O O O O Th Th O Th O O O O Ba O O Ba O Th Th O", "tags": "0111001010010010101010111001010000101100101101000110011100100100110111011222112211222222211111112221222212221112211111212111122211211221212221111111111111111111111111", "positions_angstrom": [[5.513, 0.102, 5.715], [9.449, 0.734, 9.923], [10.398, 8.428, 13.079], [4.172, 8.147, 10.565], [1.048, 9.253, 6.478], [4.401, 6.578, 8.603], [4.332, 3.434, 9.888], [0.268, 1.223, 5.673], [1.593, 8.033, 11.176], [9.171, 1.807, 7.66], [7.974, 6.078, 5.545], [9.783, 4.091, 14.732], [6.774, 4.021, 6.524], [9.333, 6.546, 8.287], [7.594, 2.047, 11.481], [2.059, 8.61, 8.792], [8.723, 10.423, 12.245], [5.366, 3.629, 8.605], [9.104, 6.588, 9.905], [2.837, 3.448, 9.165], [5.262, 7.582, 9.515], [8.251, 4.642, 6.324], [4.67, 4.407, 11.108], [6.517, 6.805, 10.121], [9.403, 4.038, 17.534], [6.03, 10.327, 8.729], [4.247, 4.987, 6.561], [6.799, 0.013, 10.162], [10.263, 1.562, 8.812], [2.68, 8.756, 10.266], [8.074, 7.434, 7.732], [4.642, 2.486, 6.306], [9.298, 1.867, 6.04], [9.106, 3.44, 5.602], [9.989, 5.554, 15.521], [2.879, 0.58, 6.214], [8.148, 0.666, 10.93], [1.4, 7.885, 12.776], [4.71, 0.629, 8.188], [7.489, 8.835, 5.618], [7.827, 5.569, 12.035], [4.408, 0.924, 6.598], [0.497, 0.505, 13.487], [3.225, 1.155, 11.25], [7.22, 0.104, 7.675], [10.314, 5.354, 17.136], [5.75, 8.758, 8.492], [9.016, 5.047, 7.713], [2.831, 7.26, 6.658], [4.45, 1.916, 10.484], [2.848, 10.327, 10.456], [1.318, 0.357, 6.594], [1.547, 7.996, 7.384], [1.56, 3.343, 10.178], [0.389, 3.055, 15.324], [1.234, 4.66, 11.043], [7.268, 7.373, 6.299], [4.265, 6.544, 6.981], [7.811, 8.131, 12.027], [5.257, 3.793, 6.993], [1.049, 0.831, 8.131], [7.862, 6.856, 11.091], [5.643, 7.14, 6.339], [7.098, 10.354, 6.063], [6.003, 8.957, 14.337], [2.342, 3.856, 13.309], [0.276, 7.023, 7.667], [1.175, 4.776, 12.674], [2.573, 8.631, 13.549], [0.189, 3.022, 9.367], [8.124, 0.929, 5.401], [9.81, 9.943, 13.369], [9.6, 1.547, 18.804], [0.465, 2.848, 23.978], [0.466, 8.103, 23.976], [5.718, 4.001, 24.399], [9.251, 5.765, 20.742], [3.942, 6.888, 20.209], [9.219, 9.253, 24.4], [9.216, 10.688, 22.872], [0.47, 0.885, 20.196], [9.126, 10.74, 20.835], [2.21, 9.251, 24.402], [7.465, 8.104, 23.981], [7.465, 1.599, 22.391], [3.964, 1.599, 22.389], [2.215, 5.437, 22.879], [5.716, 9.252, 24.408], [9.216, 6.81, 24.349], [5.719, 5.481, 20.755], [4.356, 3.224, 19.766], [8.957, 9.65, 14.718], [7.578, 1.092, 19.884], [0.542, 2.456, 17.458], [5.74, 4.412, 18.97], [1.096, 11.051, 16.82], [7.469, 4.325, 22.584], [3.965, 6.85, 22.394], [0.468, 6.842, 22.396], [8.582, 8.127, 19.517], [0.467, 4.316, 22.587], [3.965, 8.101, 23.98], [5.712, 1.561, 24.346], [2.214, 10.686, 22.871], [2.161, 8.433, 16.513], [0.465, 9.566, 22.578], [2.218, 6.808, 24.35], [5.717, 5.441, 22.875], [3.715, 10.759, 15.566], [3.251, 4.683, 17.002], [4.823, 8.631, 17.269], [5.715, 10.689, 22.877], [9.219, 5.439, 22.878], [6.55, 8.381, 18.135], [5.747, 7.988, 19.978], [7.398, 10.268, 18.403], [7.523, 6.707, 20.316], [1.566, 2.216, 19.188], [2.213, 3.998, 24.407], [4.069, 5.713, 18.538], [3.966, 4.324, 22.59], [5.746, 6.337, 14.278], [0.584, 9.652, 18.967], [3.929, 1.434, 20.228], [2.188, 5.953, 20.731], [9.214, 1.558, 24.344], [3.966, 9.572, 22.591], [0.465, 1.592, 22.393], [5.742, 11.124, 20.643], [6.906, 6.081, 18.459], [7.464, 6.851, 22.396], [7.859, 8.182, 16.588], [7.833, 2.765, 16.763], [9.216, 4.0, 24.404], [5.714, 6.81, 24.349], [5.146, 3.754, 17.111], [7.466, 2.855, 23.974], [2.481, 9.649, 17.929], [7.464, 9.573, 22.59], [2.214, 1.556, 24.343], [3.964, 2.851, 23.975], [4.564, 1.706, 16.67], [2.326, 10.767, 20.787], [2.713, 8.222, 19.404], [4.016, 8.188, 15.204], [1.27, 4.655, 17.44], [7.112, 2.816, 18.828], [1.874, 2.09, 11.151], [8.23, 3.679, 14.976], [3.45, 5.701, 15.38], [2.15, 1.596, 14.449], [4.569, 4.638, 13.551], [10.203, 4.317, 13.169], [9.443, 9.854, 17.125], [10.308, 6.727, 17.932], [3.61, 0.928, 12.764], [6.458, 1.47, 16.174], [1.475, 6.295, 13.09], [6.24, 11.359, 13.615], [3.954, 11.144, 18.332], [4.539, 2.782, 14.626], [7.81, 3.974, 10.127], [9.171, 1.452, 16.416], [7.624, 7.556, 14.255], [0.404, 7.289, 20.035], [2.719, 2.715, 16.604]]}, "run_times": ["melt and quench of 2 cells with the learned potential PET-MAD, 64 runs (166 atoms): 2,287 to 4,981 s each on 4 vCPUs (AMD EPYC, Intel Xeon).", "r²SCAN relaxation, 128 runs (166 atoms): 161 to 1,592 s each on 16 vCPUs (AMD EPYC, Intel Xeon).", "HSE06 single point, 4 runs (166 atoms): 442 to 631 s each on 16 vCPUs (AMD EPYC)."]}